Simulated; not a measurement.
{"formula": "Ca2PdPt3Al4", "space_group": "P-4m2", "property": "orbital make-up of the electronic states", "method": {"name": "r²SCAN, with Löwdin's projections of the states", "program": "our DFT code", "known_error": "In our tests on 61 crystals, our DFT code and VASP agreed within 0.05 eV on a centre and 1 point on a share nine times in ten, but another choice of orbitals often changes a share by 10 to 60% of itself, and typically moves a centre by 0.1 eV, or by 0.3 for an early metal's d and 0.7 for a metal's p."}, "notes": ["Our DFT code projects the states on free atoms' orbitals, made orthogonal by Löwdin's method, and our own script averages over energy, so counts and shares are approximate.", "A shell's centre is the mean energy of the middle 80% of its filled states, over all its element's atoms, and its marks are the means around their 10% and 90% points. Its count includes its share of the bonds, so a formally empty shell has one too.", "Energies are from the Fermi level, and states are counted down to −12 eV, or −17 for Al 3p. A shell may have gaps between its marks, so its centre is a mean and needn't be a level. Weight in a distant band can pull a mark far out, and the centre too.", "Densities of states are of both spins, and are converged to about 5%, except beside narrow peaks and in dips. Those at the Fermi level are averaged over about 0.1 eV, so beside a steep edge they take in its tail.", "The rest of the states lies in shells that aren't named, such as most elements' outer s, or in no orbital, as between the atoms. Most metals' empty p shells aren't projected on, so their neighbours' counts and shares take in part of that weight.", "The empty d shell of Ca is projected on for the shares, and not for the counts.", "The d shell of Ca is wide enough to take in part of the neighbours' states, so its weight at the Fermi level can be too high.", "These states are calculated without spin–orbit coupling, which would split Pt 5d."], "structure": {"cell": {"a": 4.299, "c": 10.117}, "sites": [["Ca", "2g", 0, 0.5, 0.246], ["Pd", "1a", 0, 0, 0], ["Pt", "1b", 0.5, 0.5, 0], ["Pt", "2g", 0, 0.5, 0.6324], ["Al", "1c", 0.5, 0.5, 0.5], ["Al", "1d", 0, 0, 0.5], ["Al", "2g", 0, 0.5, 0.8762]], "relaxed_in": "r²SCAN", "starting_structure": "a calculated one from the Alexandria database"}, "values": {"filled_shells": {"Pd 4d": {"electrons_per_atom": 9.4, "centre_eV": -3.77, "lower_mark_eV": -5.3, "upper_mark_eV": -2.5}, "Pt 5d": {"electrons_per_atom": 9.2, "centre_eV": -3.96, "lower_mark_eV": -5.3, "upper_mark_eV": -2.7}, "Al 3p": {"electrons_per_atom": 2.3, "centre_eV": -3.44, "lower_mark_eV": -6.7, "upper_mark_eV": -0.5}}, "states_at_the_fermi_level_per_eV_per_atom": 0.44, "mean_states_per_eV_per_atom_in_ranges_from_the_fermi_level": {"−1.5 to 0 eV": 0.34, "−0.3 to 0 eV": 0.43, "0 to 0.3 eV": 0.51, "0 to 1.5 eV": 0.44}, "shares_at_the_fermi_level_percent": {"Al 3p": 42, "Pt 5d": 16, "Ca 3d": 16, "Pd 4d": 6, "the rest": 19}, "states_at_the_fermi_level_per_eV_per_atom_of_its_element": {"Ca 3d": 0.35, "Pd 4d": 0.28, "Pt 5d": 0.24, "Al 3p": 0.46}}, "ground_state": {"method": "r²SCAN", "program": "our DFT code", "energy_above_hull_meV_per_atom": 0, "magnetic_order": "none"}, "notes_on_the_results": {"notes": ["Within 1.5 eV of the Fermi level the density of states, per eV and atom and averaged over about 0.1 eV, is highest (0.53) at +0.25 eV. Within 1.5 eV of the Fermi level it is lowest (0.26) at −1.45 eV."]}, "run_times": {"this_property": ["Our DFT code, r²SCAN single point with density of states, 2 runs (10 atoms, 256 k-points, 1,575-point k-mesh for the density of states): 27 to 31 s each on 16 vCPUs (AMD EPYC).", "Of these, the runs added for the analysis of the shells (methods run: r²SCAN) used 7.2 vCPU-minutes.", "Of these, the runs added for the analysis of the Fermi level (methods run: r²SCAN) used 8.3 vCPU-minutes.", "A calculation may also rest on runs that weren't added for it."]}}